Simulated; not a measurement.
{"formula": "BaSr3Ti4O12", "space_group": "I4mm", "property": "effective masses", "method": {"name": "r²SCAN without spin–orbit coupling or phonons, as the bare bands' conductivity masses, averaged over each edge's carriers at 300 K", "program": "The DFT code and BoltzTraP2 26.3.1", "known_error": "In our tests against HSE06 with spin–orbit coupling, r²SCAN's mean masses were 8% off for the electrons of 12 semiconductors and 13% off for the holes of nine, which were mostly too light."}, "notes": ["A carrier's mass is the harmonic mean over directions.", "The distance to the next band is the least at one k-point, among the states within 0.1 eV of the edge.", "The calculated cell is nearly 4 copies of a smaller one. That folds the bands, so the next band can be the same one, brought from another wavevector.", "The remaining notes are on the crystal's structure and ground state.", "The gap in r²SCAN is typically 20 to 30% too narrow, by our tests."], "structure": {"cell": {"a": 7.844, "c": 7.927}, "sites": [["Ba", "2a", 0, 0, 0.0004], ["Sr", "2a", 0, 0, 0.4955], ["Sr", "4b", 0, 0.5, 0.4962], ["Ti", "8c", 0.2497, 0.2497, 0.744], ["O", "8c", 0.2472, 0.2472, 0.5089], ["O", "8d", 0.2512, 0, 0.2589], ["O", "8d", 0.2527, 0, 0.7565]], "relaxed_in": "r²SCAN", "starting_structure": "an ordered model of a disordered alloy, made by putting other elements into a structure from the Materials Project or the Crystallography Open Database and relaxing it with the learned potential PET-OMat"}, "values": {"electron_mass_mₑ": 0.68, "electron_masses_by_direction_mₑ": {"in the ab plane": 0.46, "along c": 9.3}, "electron_density_of_states_mass_mₑ": 1.2, "effective_density_of_conduction_states_at_300_K_per_cm3": 3.2e+19, "distance_to_the_next_conduction_band_eV": 0.14, "hole_mass_mₑ": 1.6, "hole_masses_by_direction_mₑ": {"in the ab plane": 1.1, "along c": 17}, "hole_density_of_states_mass_mₑ": 2.7, "effective_density_of_valence_states_at_300_K_per_cm3": 1.1e+20, "distance_to_the_next_valence_band_eV": 0.03}, "ground_state": {"method": "r²SCAN", "program": "dft", "energy_above_hull_meV_per_atom": 5, "magnetic_order": "none"}, "run_times": {"this_property": ["r²SCAN single point with band energies (20 atoms, 32 k-points, bands at 30 k-points): 16 s on 4 vCPUs (AMD EPYC).", "r²SCAN single point with band energies, 5 runs (20 atoms, 32 k-points): from 8 s (bands at 51 k-points) to 50 s (bands at 320 k-points) on 16 vCPUs, summing to 2.2 min.", "BoltzTraP2, band interpolation and Boltzmann transport (20 atoms, 9 bands, 460 irreducible k-points): 20 s on 4 vCPUs (AMD EPYC).", "Together these used 37 vCPU-minutes."]}}